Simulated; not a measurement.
{"formula": "CoGa2Se4", "space_group": "I-4", "property": "surface energy and band edges", "of": {"face": "(0 0 1)", "termination": "half a plane of Ga, with 2 Se at 1.31 Å beneath it as cut"}, "method": {"name": "r²SCAN on a slab, with HSE06 for the band edges that are marked so", "program": "dft", "known_error": "Magnets with a gap are untested, and on ten faces of other crystals ionisation energies were on average 0.8 eV too low in r²SCAN and 0.4 eV off in HSE06, and up to 1.7 and 1.1 too low."}, "notes": ["The slab was started in the crystal's magnetic order, and no other was tried at the face.", "The band edges are the crystal's own, and leave out the face's states in the gap.", "The moments are sizes, for each element's outermost atoms, however deep those lie. Each is within a sphere whose radius is about 0.4 of its atom's shortest bond, so a change in that bond at the face changes the value by that alone.", "The cut leaves half of one plane on each side, and a face that ends in a whole plane can have very different values.", "The cut breaks 6.5 Ga–Se (2.42 Å) bonds per nm², for the two new faces together.", "The slab's atoms weren't shaken in DFT, so any distortion that orders the orbitals at the face may have been missed. In our tests with a U on six faces whose ions have a choice of orbitals, shaking lowered two surface energies, by 12 and 23%.", "The slab is bare and stoichiometric. A learned potential (PET-OMat) chose its cut and starting positions, from which r²SCAN relaxed it, with its middle held. A reconstruction may have been missed.", "The remaining notes are on the crystal's structure and ground state.", "r²SCAN can choose the wrong magnetic order, or give one to a crystal that really has none."], "caution": "Some of these results are doubtful; see the notes after them.", "values": {"surface_energy_J_per_m2": 0.69, "ionisation_energy_eV": 5.94, "electron_affinity_eV": 4.5, "ionisation_energy_hse06_eV": 6.37, "electron_affinity_hse06_eV": 3.69, "gap_at_face_eV": 0.66, "filled_surface_states_above_valence_top_eV": 0.3, "empty_surface_states_below_conduction_bottom_eV": 0.48, "tensile_surface_stress_averaged_over_directions_N_per_m": 0.4, "outer_atoms_move_out_from_slab_middle_A": {"Ga": -1.47}, "moment_within_spheres_of_topmost_atoms_μB": {"Co": 2.21}, "their_moment_within_spheres_in_the_crystal_μB": {"Co": 2.36}}, "structure": {"cell": {"a": 5.534, "c": 10.927}, "sites": [["Co", "2a", 0, 0, 0], ["Ga", "2b", 0, 0, 0.5], ["Ga", "2c", 0, 0.5, 0.25], ["Se", "8g", 0.2387, 0.2596, 0.8698]], "relaxed_in": "r²SCAN", "starting_structure": "a calculated one from the Alexandria database", "slab": {"atoms": 84, "thickness_A": 16.4, "surface_cell": {"a": 11.07, "b": 11.07, "gamma": 90.0}}}, "ground_state": {"method": "r²SCAN", "program": "dft", "energy_above_hull_meV_per_atom": 0, "magnetic_order": "antiferromagnetic"}, "notes_on_the_results": {"notes": ["Relaxing forms new Co–Ga bonds of 2.39 Å.", "It moves Ga atoms by up to 1.7 Å, so the values are of a face that has rearranged, and may no longer end as it was cut.", "The remaining notes are on the crystal's structure and ground state.", "Without a U, the gap in r²SCAN of a compound with moments on an open d shell can be several times too narrow."]}, "run_times": {"this_property": ["The learned potential PET-OMat, first guess at the structure, which DFT may not use (14 atoms): 9 s on 4 vCPUs (Intel Xeon).", "The learned potential PET-OMat, screening and relaxations of candidate slabs, 6 runs: from 59 s (at most 96 atoms, 1 face) to 6.9 min (at most 96 atoms, 13 faces) on 16 vCPUs, summing to 14 min.", "r²SCAN single point, 22 runs (spin-polarised): from 9 s (14 atoms, 32 k-points) to 15 min (42 atoms, 60 k-points, cell with vacuum) on 16 vCPUs, summing to 91 min.", "r²SCAN relaxation in a fixed cell, 2 runs (4 k-points, spin-polarised, cell with vacuum): 3.0 min (56 atoms, 6 steps) and 3.3 min (84 atoms, 7 steps) on 16 vCPUs (AMD EPYC).", "r²SCAN single point with band energies (84 atoms, 9 k-points, bands at 14 k-points, spin-polarised, cell with vacuum): 7.8 min on 16 vCPUs (AMD EPYC).", "r²SCAN single point with band energies (14 atoms, 24 k-points, bands at 1 k-point, spin-polarised): 36 s on 4 vCPUs (Intel Xeon).", "HSE06 single point with band energies (14 atoms, 24 k-points, bands at 5 k-points, spin-polarised): 98 s on 16 vCPUs (AMD EPYC).", "HSE06 single point (56 atoms, 4 k-points, spin-polarised, cell with vacuum): 13 min on 16 vCPUs (AMD EPYC).", "Together these used 36 vCPU-hours.", "These runs were for 6 cuts of its faces together."]}}